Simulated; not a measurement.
{"formula": "Ba2Sb4SiS10", "space_group": "P4_2/mbc", "property": "spin–orbit splittings at the band edges", "method": {"name": "r²SCAN with spin–orbit coupling", "program": "dft", "known_error": "In our tests on 11 semiconductors with no atom heavier than tellurium, r²SCAN's split-off energies were typically 5% under the measured ones (in Carrier and Wei, arXiv:cond-mat/0403409), while its gaps are usually too narrow, and its spin splittings have had only one test against measurement (Sakano et al., arXiv:1205.3005)."}, "notes": ["The bands, and so the gap, were made self-consistent with spin–orbit coupling, with no atom moved.", "The crystal has an inversion, which with time reversal keeps every level twofold, so no band's spins are split.", "The remaining notes are on the crystal's structure and ground state.", "The gap in r²SCAN+rVV10 is typically 20 to 30% too narrow, by our tests."], "values": {"r²SCAN_gap_without_the_coupling_eV": 1.68, "r²SCAN_gap_with_the_coupling_eV": 1.65, "valence_top_at": "Γ", "conduction_bottom_at": "Γ", "valence_spin_splitting_meV": 0, "valence_spin_splitting_coefficient_α_eV_Å": 0, "conduction_spin_splitting_meV": 0, "conduction_spin_splitting_coefficient_α_eV_Å": 0}, "structure": {"cell": {"a": 11.35, "c": 13.509}, "sites": [["Ba", "8g", 0.2325, 0.7325, 0.25], ["Sb", "8h", 0.0349, 0.8426, 0], ["Sb", "8h", 0.1347, 0.4166, 0], ["Si", "4b", 0, 0, 0.25], ["S", "8h", 0.2294, 0.7445, 0], ["S", "16i", 0.0193, 0.1477, 0.3454], ["S", "16i", 0.0226, 0.3219, 0.1331]], "relaxed_in": "r²SCAN+rVV10", "starting_structure": "a guess, made by putting other elements into another crystal's structure, and relaxing or resizing it with learned potentials"}, "ground_state": {"method": "r²SCAN+rVV10", "program": "dft", "energy_above_hull_meV_per_atom": 0, "magnetic_order": "none"}, "notes_on_the_results": {"notes": ["Without the coupling, neither edge is a threefold level that lies clear of the other bands, so no split-off energy is given."]}, "run_times": {"this_property": ["r²SCAN single point, 2 runs (68 atoms): 11 s (8 k-points) and 18 s (36 k-points) on 16 vCPUs (AMD EPYC).", "r²SCAN single point with band energies, 2 runs (68 atoms, 8 k-points): 20 s (bands at 3 k-points) and 51 s (bands at 21 k-points) on 16 vCPUs (Intel Xeon).", "r²SCAN+SOC single point with band energies (68 atoms, 8 k-points, with a search for the band edges over many further k-points): 2.3 min on 16 vCPUs (Intel Xeon).", "Together these used 64 vCPU-minutes."]}}